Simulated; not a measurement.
{"formula": "Sr6(BP4O16)(PO4)", "space_group": "I-4c2", "property": "refractive index and optical absorption", "method": {"name": "r²SCAN by independent particles, moved to HSE06's gap, without excitons, local fields, phonons or spin–orbit coupling", "program": "dft", "known_error": "In our tests on 54 crystals with direct gaps over 1.2 eV, it missed the refractive index measured below the gap by 3% on average, while Abbe numbers were about a quarter too high, and absorption near the edge was often only half the measured."}, "notes": ["The onsets share the error of HSE06's gap. In our tests on 19 crystals other than halides to which it gave over 6 eV, HSE06 missed the measured gap, mostly an edge of absorption, by 0.65 eV on average, and was usually too narrow.", "The remaining notes are on the crystal's structure and ground state.", "The gap in r²SCAN is typically 20 to 30% too narrow, by our tests."], "values": {"refractive_index_at_long_wavelengths": 1.61, "electronic_permittivity": 2.58, "refractive_index_at_589_nm": 1.62, "birefringence_at_long_wavelengths": 0.001, "birefringence_at_589_nm": 0.001, "abbe_number": 78, "onset_of_direct_absorption_at_1_per_μm_eV": 7.5, "onset_above_band_gap_eV": 0.9, "onset_of_direct_absorption_at_10_per_μm_eV": 8.7, "direct_absorption_at_589_nm_per_μm": 0, "efficiency_of_an_ideal_solar_cell_0.5_μm_thick_by_direct_absorption_percent": 0.0}, "structure": {"cell": {"a": 9.775, "c": 19.066}, "sites": [["Sr", "8e", 0.2209, 0.2209, 0.25], ["Sr", "16i", 0.0067, 0.3002, 0.0852], ["B", "4b", 0, 0, 0], ["P", "4c", 0, 0.5, 0.25], ["P", "16i", 0.0231, 0.2051, 0.9014], ["O", "16i", 0.0113, 0.3352, 0.4436], ["O", "16i", 0.0295, 0.3705, 0.7059], ["O", "16i", 0.0783, 0.0987, 0.9594], ["O", "16i", 0.0975, 0.1427, 0.3637], ["O", "16i", 0.1495, 0.2285, 0.8571]], "relaxed_in": "r²SCAN", "starting_structure": "a measured one from the Crystallography Open Database"}, "ground_state": {"method": "r²SCAN", "program": "dft", "energy_above_hull_meV_per_atom": 7, "magnetic_order": "none"}, "notes_on_the_results": {"notes": ["Every transition is moved up by 1.11 eV, which makes the least direct gap 6.61 eV, as in HSE06. That is also its band gap, to within 0.02 eV.", "The transition across r²SCAN's least direct gap, at Γ, is forbidden or nearly so: its Kane energy 2|p|²/m is under 0.01 eV. The first transition at that point whose mean Kane energy is 1 eV or more lies 1.33 eV higher.", "Direct absorption that is under 1 per μm, but can still matter in a thick piece, begins at the least direct gap of 6.61 eV.", "Some polarisation reaches 1 per μm at 7.44 eV, and at 7.64 eV all of them do, a spread of 0.20 eV. By axis, it is first reached at 7.44 eV across c and 7.64 eV along c.", "Up to 14 eV, the mean ε₂, smoothed, has peaks of 2.9 at 10.1 eV and 3.0 at 12.1 eV."]}, "run_times": {"this_property": ["HSE06 single point with band energies (64 atoms, 9 k-points, bands at 4 k-points): 1.8 min on 32 vCPUs (AMD EPYC).", "r²SCAN single point with independent-particle optics, 2 runs (64 atoms, 16 k-points): 42 s (1 k-point for the optics, 181 empty bands) and 21 min (253 empty bands) on 16 vCPUs (AMD EPYC).", "Together these used 6.6 vCPU-hours."]}}